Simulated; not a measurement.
{"formula": "Ge3Si", "space_group": "P-4m2", "property": "vacancy", "of": {"defect": "Ge vacancy", "site": ["Ge", "1a", 0, 0, 0], "charge": 0}, "method": {"name": "r²SCAN supercell, relaxed in a fixed cell", "program": "dft", "known_error": "In 25 pure metals the vacancy's energy was 0.3 eV from the measured one on average and up to 1.1 eV off, and five vacancies other than O's in compounds with a gap were 0.2 to 1.1 eV too low; no alloy or metallic compound was checked, and of magnetic compounds only two oxides, whose O vacancies were 0.3 and 0.9 eV too high."}, "notes": ["It is in a supercell of 64 atoms that repeats every 11.2 Å.", "This functional tends to spread holes that may really be localised, with a distortion and a deep level, and no starting structure was made to localise one.", "Only the neutral defect was calculated, though in a crystal with a gap a charged one may cost less.", "An element's sites are numbered in the order in which the structure lists them."], "caution": "Some of these results are doubtful; see the notes after them.", "structure": {"cell": {"a": 3.967, "c": 5.604}, "sites": [["Ge", "1a", 0, 0, 0], ["Ge", "2g", 0, 0.5, 0.2557], ["Si", "1c", 0.5, 0.5, 0.5]], "relaxed_in": "r²SCAN", "starting_structure": "an ordered model of a disordered alloy, made by putting other elements into a structure from the Materials Project or the Crystallography Open Database and relaxing it with the learned potential PET-OMat"}, "values": {"formation_energy_with_its_atom_put_in_its_element_eV": 3.16, "the_same_with_no_atom_moved_eV": 3.47, "element_as": "Ge (space group Fd-3m)", "change_of_net_moment_muB": 0.0}, "ground_state": {"method": "r²SCAN", "program": "dft", "energy_above_hull_meV_per_atom": 8, "magnetic_order": "none"}, "notes_on_the_results": {"notes": ["Of the sites that DFT relaxed, the cheapest is Ge1.", "Relaxing moves the nearest atoms: 4 Ge by 0.28 Å inwards on average. The distances that shorten by 0.4 Å or more, to under 3.6 Å, are 6 Ge–Ge from 4.00 to 3.54 Å.", "The crystal's gap in r²SCAN is 0.56 eV, and the vacancy leaves 4.0 holes in the valence band or near it. Electrons or holes crowd the band of so small a cell, and an estimate of that, 0.03 eV, has been taken off the energy.", "The final run's finer k-points raised the vacancy's energy by 0.20 eV, which is included. A learned potential (PET-OMat) gave DFT its first guesses, and found no other low minimum by pushing the atoms around this vacancy. Also relaxed: Ge2, 0.32 eV higher (its largest move is Ge's 0.42 Å).", "The crystal lies above a mixture that has elemental Ge, so Ge's chemical potential in it may be above the element's, which would raise the energy by as much.", "The remaining notes are on the crystal's structure and ground state.", "At its size, the gap in r²SCAN is typically 20 to 40% too narrow, by our tests, and can be under half the real one."]}, "run_times": {"this_property": ["The learned potential PET-OMat, relaxations of a supercell with a vacancy (63 atoms, 2 defect positions): 26 s on 16 vCPUs (AMD EPYC).", "r²SCAN relaxation in a fixed cell, 5 runs (9 k-points): from 22 s (64 atoms, 4 steps) to 59 s (63 atoms, 9 steps) on 16 vCPUs (AMD EPYC), summing to 3.2 min.", "r²SCAN single point, 10 runs (63 atoms): from 20 s (9 k-points) to 72 s (9 k-points, spin-polarised) on 16 vCPUs (AMD EPYC), summing to 8.4 min.", "r²SCAN single point, 3 runs: from 6 s (4 atoms, 144 k-points) to 53 s (63 atoms, 9 k-points) on 4 vCPUs (AMD EPYC), summing to 67 s.", "Together these used 3.3 vCPU-hours.", "Its runs, timed or not, include those on the perfect crystal, but not any shared ones behind its element's energy."]}}